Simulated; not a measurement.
{"fragment": "CH2C(O)O", "formula": "C2H2O2", "face": "Rh(111)", "about": "Part of a network of reactions for the thermal atomic layer deposition of Rh on itself. The slab was cut from the crystal at rev-vdW-DF2's lattice (a = 3.811 Å), and is 6.6 Å thick, with its lowest 50% of atoms held. In rev-vdW-DF2's tests of this slab with Cl, CO and an adatom, a finer k-mesh than the energies' moved an energy of adsorption by up to 0.01 eV (0.6%), a wider cell (where the site was the same) by 0.04 eV (2.1%), and more held layers by 0.06 eV (3.0%), where the percentages are of those energies' mean size. The clean slab has no moment in rev-vdW-DF2, but r²SCAN+rVV10 has a magnetic state that is 3 meV an atom lower, which isn't used.", "method": "Plane-wave PAW DFT. rev-vdW-DF2 made the structures and vibrations, from starts that learned potentials proposed, and r²SCAN+rVV10, optB88-vdW and RPBE are single points on those structures. optB88-vdW is close kin to rev-vdW-DF2, so their agreement shows little, and RPBE has no dispersion, so it binds large fragments too weakly. A star marks what is adsorbed. Each fragment is alone in its cell on a clean face, where a film that grows is crowded and rough. Energies are electronic, with no zero-point energy unless they say so. The slab is Rh64, with its lowest 32 atoms held, in a cell of 1.01 nm² by 22.5 Å, with a dipole correction. Its k-mesh is 2×2 shifted for structures and 3×3 shifted for energies, which are extrapolated from a Gaussian smearing of 0.2 eV. Each energy had a search for lower electronic states. rev-vdW-DF2's also tested for a magnet, and the other methods have spin only where it found one. Free molecules and solids were relaxed in rev-vdW-DF2 too, in cells and meshes of their own, and each method has one cutoff for them and the slab. Atoms count as bonded within 1.22 times the sum of their covalent radii plus 0.1 Å, and hollows of different stacking aren't told apart. Wavenumbers are with the slab held still, so by the reduced mass the stretch of a bond to one of its atoms is too low, by up to about half where that atom is much the lighter.", "search": "The learned potential PET-MAD relaxed 56 starts, which were made by docking it at random sites. It then tried 32 changes to the lowest. Another learned potential relaxed 96 more starts. DFT relaxed 2 of the proposed structures.", "known_errors": ["Against 9 binding energies of H, O and small molecules on Ru, Rh and Ir, derived from measurements, the mean absolute error was 0.33 eV (29% of the mean size) in rev-vdW-DF2, 0.49 (43%) in r²SCAN+rVV10, 0.33 (29%) in optB88-vdW and 0.29 (25%) in RPBE. In rev-vdW-DF2, all of them were too strong. RPBE's error is mostly that of NH₃ and two alkanes, which it binds too weakly or not at all. In rev-vdW-DF2, 7 differences between them of over 0.2 eV (0.61 on average) were 25% off, and 100% had the right sign. So rev-vdW-DF2 missed our pass mark (0.2 eV and 25%, with differences under 50% off and 85% right in sign). Trends between faces are barely tested. No measured case had a halogen, a precursor or a large ligand, or was on Mo or a compound.", "A random 75 early fragments were searched again, about three times as hard and from another seed. In rev-vdW-DF2 that found a state over 0.1 eV lower (3% of a mean formation energy) in 6 of them, by at most 0.8 eV. The larger ones among them had had about 50 to 65 starts on PET-MAD, where later ones have 112."], "formation_energy_eV": {"reaction": "2 CH4(g) + 2 H2O(g) → CH2C(O)O* + 5 H2(g)", "rev-vdW-DF2": 2.31, "r²SCAN+rVV10": 2.36, "optB88-vdW": 2.2, "RPBE": 3.68, "range": "1.48 eV, 56% of their mean size (0.16 eV without RPBE)", "signs": "agree"}, "in_rev-vdW-DF2": {"bonded": "C to 1 Rh; O to 1 Rh (×2)", "bonds_to_the_slab_Å": {"C1–Rh(s)": [2.14], "O5–Rh(s)": [2.05], "O6–Rh(s)": [2.05]}, "own_bonds_Å": {"C1–H2": 1.09, "C1–H3": 1.09, "C1–C4": 1.46, "C4–O5": 1.31, "C4–O6": 1.31}, "bader_charge_e": -0.71, "bader_charges_e": {"C1": -0.1, "H2": 0.05, "H3": 0.05, "C4": 1.35, "O5": -1.03, "O6": -1.03}, "work_function_eV": {"clean": 5.43, "with_it": 5.48}, "d_band_centre_of_the_bonded_atoms_when_clean_eV": -1.77, "largest_move_of_a_slab_atom_Å": 0.1, "wavenumbers_cm-1": "84 108 124 339 342 386 445 573 679 712 902 939 984 1243 1257 1402 3009 3091", "structure_Å": "C1 0.00 0.00 2.23; H2 0.92 0.44 2.62; H3 -0.92 0.44 2.62; C4 0.00 -1.45 2.12; O5 -1.14 -2.10 2.08; O6 1.13 -2.11 2.08; Rh(s) 0.00 0.14 0.09; Rh(s) -1.39 -2.25 0.05; Rh(s) 1.39 -2.25 0.05"}, "run_times": ["a search for a fragment's poses with the learned potential PET-MAD (70 atoms): 183 s on 16 vCPUs (AMD EPYC).", "relaxations with a learned potential, and not DFT (70 atoms): 15 s on one shared H100.", "rev-vdW-DF2 relaxation of a slab, 3 runs (64 to 70 atoms): 27 to 53 s each on 16 vCPUs (AMD EPYC).", "rev-vdW-DF2 single point on a slab, with a search for lower electronic states, 3 runs (64 to 70 atoms): 21 to 254 s each on 16 vCPUs (AMD EPYC).", "r²SCAN+rVV10 single point on a slab, with a search for lower electronic states, 2 runs (64 to 70 atoms): 103 to 228 s each on 16 vCPUs (AMD EPYC).", "optB88-vdW single point on a slab, with a search for lower electronic states, 2 runs (64 to 70 atoms): 43 to 47 s each on 16 vCPUs (AMD EPYC).", "RPBE single point on a slab, with a search for lower electronic states, 2 runs (64 to 70 atoms): 26 to 40 s each on 16 vCPUs (AMD EPYC).", "rev-vdW-DF2 force constants of an adsorbate by finite differences in the DFT code (70 atoms): 506 s on 16 vCPUs (AMD EPYC)."]}